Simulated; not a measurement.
{"formula": "Ba4Y2Cu7O15", "space_group": "Cmmm", "property": "magnetic moments under pressure", "method": {"name": "r²SCAN, from cells of slightly less and more volume with the shape and atoms relaxed, at 0 K", "program": "dft", "known_error": "In our tests of r²SCAN on three strongly magnetic metals, the net moment's fall with pressure was within 12% of the measured one in two of them, but three times too small in YFe₂, and in 29 crystals whose d ln m/d ln V was 1 or more, another meta-GGA found no magnetic order in half, and typically differed by a factor of two in the rest."}, "notes": ["The remaining notes are on the crystal's structure and ground state.", "Without a U, r²SCAN can turn an insulating oxide or halide with moments into a metal.", "r²SCAN can give a metal moments that are too large, or that the real one lacks, and can choose the wrong order."], "values": {"log_moment_slope_with_log_volume": 0.48, "hydrostatic_bulk_modulus_GPa": 117}, "structure": {"cell": {"a": 3.84, "b": 50.341, "c": 3.864}, "sites": [["Ba", "4i", 0, 0.042, 0], ["Ba", "4i", 0, 0.188, 0], ["Y", "4i", 0, 0.1152, 0], ["Cu", "2c", 0.5, 0, 0.5], ["Cu", "4j", 0, 0.27, 0.5], ["Cu", "4j", 0, 0.3518, 0.5], ["Cu", "4j", 0, 0.4182, 0.5], ["O", "2b", 0.5, 0, 0], ["O", "4i", 0, 0.3558, 0], ["O", "4i", 0, 0.4125, 0], ["O", "4j", 0, 0.0869, 0.5], ["O", "4j", 0, 0.1434, 0.5], ["O", "4j", 0, 0.2328, 0.5], ["O", "4j", 0, 0.3061, 0.5], ["O", "4j", 0, 0.4632, 0.5]], "relaxed_in": "r²SCAN", "starting_structure": "a calculated one from the Materials Project"}, "ground_state": {"method": "r²SCAN", "program": "dft", "energy_above_hull_meV_per_atom": 4, "magnetic_order": "antiferromagnetic"}, "notes_on_the_results": {"notes": ["With 2% less and more volume (steps of 0.02 in ln V), and the shape and atoms relaxed, in the same magnetic order, the pressure changes by +2.48 and −2.18 GPa, which is a bulk modulus of 117 GPa. Each 1% of volume changes a by 0.16%, b by 0.56% and c by 0.29%.", "The integral of the spin density's size, which is 0.09 μB per atom, changes by −1.12% when squeezed and by +0.81% when stretched, so d ln m/d ln V is 0.48."]}, "run_times": {"this_property": ["r²SCAN relaxation in a fixed cell, 9 runs (56 atoms, 128 k-points, spin-polarised): from 4.2 min (3 steps) to 7.5 min (6 steps) on 16 vCPUs (AMD EPYC), summing to 53 min."]}}